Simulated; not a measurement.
{"material": "amorphous Y₀.₆Be₀.₄O₁.₃ on GaN", "family": "amorphous insulators on GaN and silicon carbide", "design": {"channel": "GaN", "host": "Y", "guest": "Be", "share": 0.4, "nitrogen": 0}, "what": "one cell of amorphous Y₀.₆Be₀.₄O₁.₃", "formula": "Be20Y30O65", "method": "Quenched from the melt with the learned potential PET-MAD, which also gave the vibrations, and relaxed with its cell in r²SCAN (our DFT code). The gap with vibrations is from one snapshot, so its difference from the gap at rest is noisy. A gap is at Γ. It passes over one filled level for every 20 anions, and up to as many empty ones that are spread over fewer than ten atoms. The optical permittivity is from r²SCAN in VASP.", "check_against_measurements": {"summary": "Barriers for holes were compared with 18 photoemission values from three groups, mostly of simple oxides on GaN. A change of insulator within one group's values was 0.63 eV off, against 1.03 eV for predicting no change, but among the metal oxides alone it was hardly better than predicting no change. Barriers for electrons failed the same check (1.6 eV off, no better than no change), and oxynitrides, the interface's own dipole and the other properties are unchecked.", "properties": {"barrier for holes": {"bar": "missed, with an error in a change of 0.63 eV, where 0.5 was allowed and predicting no change gives 1.03", "least_change_taken_as_resolved": "0.65 eV"}}, "failed": {"barrier for electrons": "an error in a change of 1.63 eV, against a bar of 0.50 and 1.60 for predicting no change"}}, "known_limit": "Against 12 measured cases on GaN and SiC, ten of this method's conduction edges were within about 0.8 eV, as often high as low. MgO's was about 3 eV too low, and that of an oxide of Al and Ti 1.5 eV too high. So a change in the barrier for electrons between insulators was no better than predicting none.", "caveats": ["By our own rule, a cell is partly crystallised if its cations' strongest Bragg peak is over half a perfect crystal's. Glassy ones have 0.15 to 0.4 of it, and some lie between.", "The hybrid's gaps of these glasses can miss those of real films by about 2 eV either way. Silica's is 9.9 eV against a measured 8.9 (Afanas'ev and Stesmans, 2000), and MgO's barriers on GaN are 2.3 eV for holes and 0.1 for electrons, against a measured 1.2 and 2.8 (Supardan and colleagues, 2019)."], "quench_ps": 14.7, "partly_crystallised": false, "density_g_cm3": 4.519, "optical_permittivity_zz": 3.526, "gap_ev": {"r2scan": 4.376, "hse06": 5.431, "dielectric_dependent_pbe0": 6.476, "dielectric_dependent_pbe0_with_vibrations": 5.968}, "cations": {"Be": {"anions_around": 3.65, "median_bond_angstrom": 1.611}, "Y": {"anions_around": 6.867, "median_bond_angstrom": 2.311}}, "largest_force_left_ev_angstrom": 0.05, "structure_from_learned_potential": {"lattice_angstrom": [[11.275, 0.0, 0.0], [0.0, 11.275, 0.0], [0.0, 0.0, 11.275]], "sites_fractional": [["Be", 0.2506, 0.4361, 0.8612], ["O", 0.3891, 0.1029, 0.1921], ["O", 0.7211, 0.9039, 0.1149], ["O", 0.6403, 0.1808, 0.5645], ["O", 0.1197, 0.4739, 0.4867], ["O", 0.1322, 0.1429, 0.7921], ["Be", 0.753, 0.7845, 0.4827], ["Be", 0.3806, 0.3386, 0.2722], ["O", 0.4608, 0.6058, 0.8916], ["Y", 0.6786, 0.5851, 0.3108], ["O", 0.7417, 0.5535, 0.9765], ["O", 0.4555, 0.6008, 0.6373], ["Y", 0.4828, 0.9553, 0.8642], ["Y", 0.1379, 0.696, 0.0256], ["Y", 0.8865, 0.5426, 0.1207], ["O", 0.9064, 0.7374, 0.7824], ["O", 0.4932, 0.8559, 0.0565], ["Y", 0.0443, 0.8414, 0.3503], ["Y", 0.0613, 0.0834, 0.6143], ["O", 0.5693, 0.5949, 0.1302], ["Y", 0.4024, 0.5156, 0.0581], ["Be", 0.0517, 0.5575, 0.2826], ["O", 0.2232, 0.2286, 0.5875], ["O", 0.6968, 0.8034, 0.3463], ["Be", 0.651, 0.495, 0.0665], ["Be", 0.1643, 0.3458, 0.1799], ["O", 0.0679, 0.3428, 0.0717], ["O", 0.3247, 0.6937, 0.1222], ["O", 0.1112, 0.2218, 0.2561], ["O", 0.2766, 0.4914, 0.7343], ["O", 0.0556, 0.6664, 0.2042], ["O", 0.7273, 0.4347, 0.1807], ["Y", 0.6007, 0.7278, 0.6803], ["O", 0.3198, 0.3491, 0.3984], ["Y", 0.3217, 0.2014, 0.7539], ["Y", 0.5003, 0.4492, 0.7714], ["O", 0.3082, 0.3493, 0.156], ["O", 0.8535, 0.3246, 0.8375], ["O", 0.6705, 0.5402, 0.7151], ["Be", 0.0959, 0.4511, 0.9722], ["Be", 0.0376, 0.1989, 0.1384], ["O", 0.9956, 0.5526, 0.9654], ["Y", 0.8191, 0.0075, 0.4295], ["O", 0.4688, 0.8862, 0.3583], ["O", 0.2167, 0.8913, 0.2771], ["O", 0.3853, 0.1275, 0.4539], ["Y", 0.898, 0.9857, 0.0674], ["Be", 0.8005, 0.2117, 0.2146], ["O", 0.6404, 0.054, 0.367], ["O", 0.2949, 0.8286, 0.9366], ["Be", 0.1778, 0.599, 0.4753], ["Be", 0.5507, 0.2156, 0.6676], ["Y", 0.0054, 0.2285, 0.9126], ["Y", 0.5204, 0.0075, 0.5254], ["O", 0.5121, 0.6628, 0.3767], ["Be", 0.5628, 0.7906, 0.3681], ["O", 0.7917, 0.6964, 0.1733], ["O", 0.007, 0.553, 0.6929], ["Y", 0.6537, 0.7407, 0.02], ["Y", 0.9324, 0.614, 0.5203], ["Be", 0.7797, 0.8288, 0.2266], ["O", 0.2232, 0.5239, 0.9733], ["Y", 0.2449, 0.0771, 0.3211], ["O", 0.8312, 0.0721, 0.8954], ["O", 0.8321, 0.4432, 0.5874], ["O", 0.8291, 0.2209, 0.3514], ["O", 0.4803, 0.0933, 0.7073], ["O", 0.6356, 0.4466, 0.4641], ["O", 0.8623, 0.0679, 0.6153], ["O", 0.6836, 0.8791, 0.5728], ["O", 0.8906, 0.9217, 0.2577], ["O", 0.5685, 0.3739, 0.0318], ["O", 0.3329, 0.0806, 0.9096], ["O", 0.4382, 0.8369, 0.7083], ["O", 0.667, 0.2099, 0.179], ["Y", 0.823, 0.9291, 0.7474], ["Y", 0.118, 0.3917, 0.6609], ["O", 0.6595, 0.8376, 0.8394], ["Y", 0.9911, 0.3284, 0.3887], ["Y", 0.4043, 0.2103, 0.0362], ["Y", 0.8417, 0.5212, 0.811], ["O", 0.0183, 0.8534, 0.9787], ["O", 0.5131, 0.3626, 0.2675], ["Y", 0.3227, 0.6862, 0.7732], ["Y", 0.5604, 0.0068, 0.1859], ["O", 0.4434, 0.3151, 0.6147], ["O", 0.1283, 0.7275, 0.814], ["O", 0.5611, 0.0975, 0.9902], ["O", 0.1332, 0.4479, 0.2716], ["O", 0.8933, 0.1882, 0.1202], ["O", 0.9883, 0.2646, 0.5739], ["O", 0.7329, 0.6483, 0.5184], ["O", 0.9254, 0.5209, 0.3358], ["Be", 0.3405, 0.2488, 0.5111], ["Be", 0.0153, 0.8199, 0.8364], ["O", 0.1181, 0.3746, 0.8538], ["O", 0.0254, 0.9377, 0.7606], ["Y", 0.6998, 0.2204, 0.9473], ["O", 0.0771, 0.094, 0.0457], ["Be", 0.2205, 0.4492, 0.3804], ["O", 0.1081, 0.7079, 0.4787], ["Be", 0.0249, 0.6646, 0.7591], ["Be", 0.6136, 0.3425, 0.1659], ["Y", 0.1644, 0.9838, 0.9098], ["Be", 0.3753, 0.7939, 0.0407], ["O", 0.6215, 0.2786, 0.775], ["O", 0.2877, 0.5779, 0.3989], ["O", 0.0677, 0.0194, 0.4334], ["O", 0.3615, 0.3454, 0.8894], ["Be", 0.7114, 0.5115, 0.5716], ["Y", 0.801, 0.2606, 0.653], ["O", 0.8892, 0.814, 0.4808], ["Y", 0.6313, 0.2536, 0.3865], ["Y", 0.3367, 0.7464, 0.3059], ["Y", 0.449, 0.4957, 0.4835]]}, "structure_after_r2scan": {"lattice_angstrom": [[11.49, -0.064, 0.115], [-0.064, 11.104, -0.027], [0.115, -0.027, 11.197]], "sites_fractional": [["Be", 0.2524, 0.4366, 0.8589], ["O", 0.3931, 0.1106, 0.1966], ["O", 0.7194, 0.9064, 0.1169], ["O", 0.6419, 0.1753, 0.5666], ["O", 0.1186, 0.4717, 0.485], ["O", 0.1335, 0.1402, 0.7923], ["Be", 0.7521, 0.7832, 0.4818], ["Be", 0.3821, 0.3332, 0.2708], ["O", 0.4612, 0.61, 0.8886], ["Y", 0.6763, 0.5848, 0.3113], ["O", 0.7431, 0.5545, 0.976], ["O", 0.4588, 0.5987, 0.6373], ["Y", 0.4791, 0.9546, 0.8662], ["Y", 0.1397, 0.6962, 0.0251], ["Y", 0.8864, 0.5459, 0.1201], ["O", 0.9075, 0.7331, 0.7883], ["O", 0.4919, 0.8553, 0.0572], ["Y", 0.0415, 0.8462, 0.3456], ["Y", 0.0589, 0.0814, 0.6152], ["O", 0.5689, 0.5942, 0.1282], ["Y", 0.4033, 0.5165, 0.0555], ["Be", 0.0532, 0.5578, 0.28], ["O", 0.2245, 0.2276, 0.5872], ["O", 0.6933, 0.8049, 0.3481], ["Be", 0.6518, 0.495, 0.0663], ["Be", 0.1695, 0.3475, 0.1796], ["O", 0.073, 0.343, 0.0729], ["O", 0.3236, 0.6917, 0.1236], ["O", 0.1142, 0.2221, 0.2552], ["O", 0.2765, 0.4903, 0.7297], ["O", 0.0508, 0.668, 0.2006], ["O", 0.7255, 0.4352, 0.18], ["Y", 0.5997, 0.7279, 0.6801], ["O", 0.3183, 0.3464, 0.397], ["Y", 0.32, 0.2027, 0.7537], ["Y", 0.5031, 0.4492, 0.7689], ["O", 0.3116, 0.3512, 0.1552], ["O", 0.854, 0.323, 0.8364], ["O", 0.6708, 0.5419, 0.7157], ["Be", 0.0991, 0.4505, 0.9721], ["Be", 0.0403, 0.2029, 0.1378], ["O", 0.9991, 0.5504, 0.9639], ["Y", 0.8081, 0.0076, 0.4322], ["O", 0.4678, 0.8851, 0.359], ["O", 0.2176, 0.892, 0.2752], ["O", 0.3884, 0.1256, 0.4567], ["Y", 0.8975, 0.9877, 0.069], ["Be", 0.8011, 0.2153, 0.2165], ["O", 0.6361, 0.0525, 0.367], ["O", 0.2983, 0.8275, 0.9361], ["Be", 0.174, 0.5999, 0.4755], ["Be", 0.5518, 0.2139, 0.6694], ["Y", 0.0038, 0.2284, 0.9124], ["Y", 0.5169, 0.0035, 0.5298], ["O", 0.5109, 0.6599, 0.3747], ["Be", 0.5605, 0.7897, 0.367], ["O", 0.7898, 0.6981, 0.1747], ["O", 0.0072, 0.5517, 0.6903], ["Y", 0.6529, 0.7423, 0.0203], ["Y", 0.9303, 0.6138, 0.5182], ["Be", 0.7763, 0.8318, 0.2277], ["O", 0.2255, 0.5258, 0.9705], ["Y", 0.2468, 0.0801, 0.3255], ["O", 0.8297, 0.0711, 0.8983], ["O", 0.8299, 0.4441, 0.5877], ["O", 0.8255, 0.2221, 0.3552], ["O", 0.4781, 0.0943, 0.7106], ["O", 0.6341, 0.4454, 0.467], ["O", 0.8626, 0.0663, 0.6158], ["O", 0.6839, 0.8799, 0.5725], ["O", 0.8866, 0.9255, 0.2593], ["O", 0.5698, 0.3716, 0.0326], ["O", 0.331, 0.0815, 0.9112], ["O", 0.4392, 0.839, 0.7021], ["O", 0.6706, 0.2084, 0.1783], ["Y", 0.8228, 0.9271, 0.7497], ["Y", 0.1184, 0.3907, 0.66], ["O", 0.6571, 0.8378, 0.8384], ["Y", 0.9931, 0.3252, 0.3872], ["Y", 0.4075, 0.2118, 0.0347], ["Y", 0.8398, 0.5227, 0.8084], ["O", 0.0183, 0.8527, 0.9821], ["O", 0.513, 0.3597, 0.2696], ["Y", 0.3234, 0.6853, 0.7717], ["Y", 0.5595, 0.0085, 0.1863], ["O", 0.4459, 0.314, 0.6132], ["O", 0.1281, 0.731, 0.812], ["O", 0.5594, 0.0973, 0.9884], ["O", 0.1407, 0.4537, 0.2694], ["O", 0.8971, 0.1936, 0.1236], ["O", 0.9888, 0.2641, 0.5745], ["O", 0.7335, 0.6466, 0.5164], ["O", 0.9296, 0.5155, 0.333], ["Be", 0.3416, 0.2475, 0.5112], ["Be", 0.0125, 0.8201, 0.8396], ["O", 0.123, 0.3714, 0.8537], ["O", 0.0197, 0.9382, 0.7629], ["Y", 0.6993, 0.2211, 0.947], ["O", 0.0744, 0.0943, 0.0441], ["Be", 0.2222, 0.4493, 0.3808], ["O", 0.1021, 0.7076, 0.4688], ["Be", 0.0265, 0.6613, 0.7631], ["Be", 0.6137, 0.3406, 0.1668], ["Y", 0.1636, 0.9829, 0.9095], ["Be", 0.3756, 0.7921, 0.0409], ["O", 0.6226, 0.2794, 0.7749], ["O", 0.2883, 0.5802, 0.4075], ["O", 0.0773, 0.0212, 0.4337], ["O", 0.3639, 0.3492, 0.8888], ["Be", 0.7104, 0.5108, 0.5717], ["Y", 0.8006, 0.2592, 0.6512], ["O", 0.8865, 0.8149, 0.4787], ["Y", 0.6287, 0.2518, 0.389], ["Y", 0.3356, 0.7481, 0.3081], ["Y", 0.448, 0.4929, 0.4816]]}, "run_times": ["r²SCAN and HSE06 on the channel's crystal in our DFT code (4 atoms): 11 s on 16 vCPUs (Intel Xeon).", "melt, quench and vibrations of the glass with PET-MAD, 6 runs (115 atoms): 3,031 to 3,134 s each on 4 vCPUs (AMD EPYC).", "r²SCAN relaxation of the glass in our DFT code, 6 runs (115 atoms): 94 to 575 s each on 16 vCPUs (AMD EPYC, Intel Xeon).", "levels of the glass in our DFT code, once with HSE06 and twice with dielectric-dependent PBE0, 6 runs (115 atoms): 187 to 398 s each on 16 vCPUs (AMD EPYC, Intel Xeon).", "melt and quench of the insulator on the channel with PET-MAD, 10 runs (292 atoms): 877 to 1,833 s each on 16 vCPUs (AMD EPYC, Intel Xeon).", "r²SCAN relaxation of the stack in our DFT code, 10 runs (382 atoms): 341 to 875 s each on 16 vCPUs (AMD EPYC, Intel Xeon)."]}